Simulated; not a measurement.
{"formula": "CaCuZn", "space_group": "Imm2", "property": "orbital make-up of the electronic states", "method": {"name": "r²SCAN, with Löwdin's projections of the states", "program": "our DFT code", "known_error": "In our tests on 61 crystals, our DFT code and VASP agreed within 0.05 eV on a centre and 1 point on a share nine times in ten, but another choice of orbitals often changes a share by 10 to 60% of itself, and typically moves a centre by 0.1 eV, or by 0.3 for an early metal's d and 0.7 for a metal's p."}, "notes": ["Our DFT code projects the states on free atoms' orbitals, made orthogonal by Löwdin's method, and our own script averages over energy, so counts and shares are approximate.", "A shell's centre is the mean energy of the middle 80% of its filled states, over all its element's atoms, and its marks are the means around their 10% and 90% points. Its count includes its share of the bonds, so a formally empty shell has one too.", "In our tests against measurement (in arXiv:1505.05245 and arXiv:2007.11150), r²SCAN put the d states of Zn and Cd 1.6 to 3.2 eV too high.", "Energies are from the Fermi level, and states are counted down to −12 eV, or −17 for Zn 3d. A shell may have gaps between its marks, so its centre is a mean and needn't be a level. Weight in a distant band can pull a mark far out, and the centre too.", "Densities of states are of both spins, and are converged to about 5%, except beside narrow peaks and in dips. Those at the Fermi level are averaged over about 0.1 eV, so beside a steep edge they take in its tail.", "The empty d shell of Ca is projected on for the shares, and not for the counts.", "The d shell of Ca is wide enough to take in part of the neighbours' states, so its weight at the Fermi level can be too high."], "caution": "Some of these results are doubtful; see the notes after them.", "structure": {"cell": {"a": 4.41, "b": 7.261, "c": 7.275}, "sites": [["Ca", "2a", 0, 0, 0], ["Ca", "2b", 0, 0.5, 0.1055], ["Cu", "4d", 0, 0.1795, 0.3882], ["Zn", "4d", 0, 0.312, 0.7151]], "relaxed_in": "r²SCAN", "starting_structure": "a calculated one from the Open Quantum Materials Database"}, "values": {"filled_shells": {"Cu 3d": {"electrons_per_atom": 9.9, "centre_eV": -2.97, "lower_mark_eV": -3.5, "upper_mark_eV": -2.4}, "Zn 3d": {"electrons_per_atom": 10.0, "centre_eV": -7.38, "lower_mark_eV": -7.5, "upper_mark_eV": -7.2}}, "states_at_the_fermi_level_per_eV_per_atom": 0.51, "mean_states_per_eV_per_atom_in_ranges_from_the_fermi_level": {"−1.5 to 0 eV": 0.39, "−0.3 to 0 eV": 0.52, "0 to 0.3 eV": 0.55, "0 to 1.5 eV": 0.51}, "shares_at_the_fermi_level_percent": {"Ca 3d": 35, "Cu 3d": 4, "the rest": 61}, "states_at_the_fermi_level_per_eV_per_atom_of_its_element": {"Ca 3d": 0.53, "Cu 3d": 0.066, "Zn 3d": 0.006}}, "ground_state": {"method": "r²SCAN", "program": "our DFT code", "energy_above_hull_meV_per_atom": 18, "magnetic_order": "none"}, "notes_on_the_results": {"notes": ["Within 1.5 eV of the Fermi level the density of states, per eV and atom and averaged over about 0.1 eV, is highest (0.57) at +0.20 eV. Within 1.5 eV of the Fermi level it is lowest (0.26) at −1.15 eV.", "The rest of the states lies in shells that aren't named, such as most elements' outer s, or in no orbital, as between the atoms. At the Fermi level it is so large that the named shells are a poor description. Most metals' empty p shells aren't projected on, so their neighbours' counts and shares take in part of that weight."]}, "run_times": {"this_property": ["Our DFT code, r²SCAN single point with density of states, 2 runs (6 atoms, 10×10×10 k-mesh, 17×17×17 k-mesh for the density of states): 26 to 62 s each on 16 vCPUs.", "Of these, the runs added for the analysis of the shells (methods run: r²SCAN) used 6.9 vCPU-minutes.", "Of these, the runs added for the analysis of the Fermi level (methods run: r²SCAN) used 17 vCPU-minutes.", "A calculation may also rest on runs that weren't added for it."]}}